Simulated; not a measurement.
{"formula": "Hf6PdSn", "space_group": "Pm-3", "property": "relaxed structure and formation energy", "method": {"name": "r²SCAN", "program": "dft", "known_error": "On alloys and other crystals with few anions or none in our tests, it missed measured formation enthalpies by 0.05 eV per atom and volumes by 1.5% on average. Its competing phases and elements may have used any of our builds. Put on one zero, their energies agreed within 0.13 meV per atom in nine of ten, but about one magnetic run in fifty ended in another state."}, "notes": ["A learned potential took the relaxation's first steps, and DFT finished it. No distortion of lower symmetry was looked for, except any that an order of spins or orbitals brings, so the crystal may be unstable against one.", "The values with spin–orbit coupling rest on a further run, with no atom moved and the spins started along c. All the others leave it out.", "The hull is built from a list of measured and predicted phases of these elements, in the same method. Most of those were relaxed by a learned potential and then loosely by DFT, which in a few left the potential's cell as it was.", "In our tests the cohesive energies of 22 transition metals missed by 0.4 eV per atom on average, and a compound carries its elements' errors in proportion.", "The states at the Fermi level are averaged over about 0.1 eV.", "The formation energy is relative to hcp Hf, fcc Pd (ferromagnetic in r²SCAN, unlike the real metal; the moments lower that metal by about 10 meV per Pd atom) and grey Sn.", "Our list of phases has no other structure of this formula, so none was compared.", "r²SCAN puts grey tin, the reference for Sn, about 0.1 eV per atom too far below white tin, the metal (against the real difference in Mehl et al., arXiv:2010.07168). So a metal's formation energy can be about 0.1 eV too high for each Sn atom, as our fit to measured intermetallics also finds, with a wide scatter. That changes its energy above the hull only where elemental Sn is a competing phase."], "caution": "Some of these results are doubtful; see the notes after them.", "structure": {"cell": {"a": 5.489}, "sites": [["Hf", "6f", 0.2449, 0, 0.5], ["Pd", "1a", 0, 0, 0], ["Sn", "1b", 0.5, 0.5, 0.5]], "relaxed_in": "r²SCAN", "before_relaxation": {"source": "a calculated one from the Alexandria database", "space_group": "Pm-3", "cell": {"a": 5.506}, "sites": [["Hf", "6f", 0.2457, 0, 0.5], ["Pd", "1a", 0, 0, 0], ["Sn", "1b", 0.5, 0.5, 0.5]]}}, "values": {"formation_energy_eV_per_atom": -0.252, "energy_above_hull_meV_per_atom": 86, "cohesive_energy_eV_per_atom": 5.94, "band_gap_eV": 0.0, "states_at_fermi_level_per_eV_per_atom": 1.03, "unenhanced_sommerfeld_coefficient_mJ_per_K2_per_mol_of_atoms": 2.43, "density_g_per_cm3": 13.01, "volume_Å3_per_atom": 20.67, "magnetic_order": "ferromagnetic", "kind_of_order_is_decided_in_this_method": false, "net_moment_μB_per_formula_unit": 0.31, "formation_energy_with_spin_orbit_eV_per_atom": -0.251, "band_gap_with_spin_orbit_eV": 0.0, "dimensions_of_bonding": 3, "is_polar": false, "nearest_neighbours_Å": {"Hf–Hf": 2.69, "Hf–Pd": 3.06, "Hf–Sn": 3.08}, "neighbours": {"Hf": "10 Hf (1 at 2.69, 1 at 2.80 and 8 at 3.36 Å), 2 Pd at 3.06 Å and 2 Sn at 3.08 Å", "Pd": "12 Hf at 3.06 Å [icosahedron]", "Sn": "12 Hf at 3.08 Å [icosahedron]"}, "lowest_mixture_of_other_formulas": [{"formula": "Hf6PdSn2", "space_group": "P-62m", "share_of_atoms": 0.562, "formation_energy_eV_per_atom": -0.43, "structure_is_from": "Alexandria"}, {"formula": "Hf", "share_of_atoms": 0.25}, {"formula": "Hf2Pd", "space_group": "I4/mmm", "share_of_atoms": 0.188, "formation_energy_eV_per_atom": -0.514, "structure_is_from": "the Materials Project"}], "energy_above_that_mixture_meV_per_atom": 86}, "notes_on_the_results": {"notes": ["Its moments are too faint for the states to be ranked, so the kind of order isn't decided.", "DFT often gives a metal weak moments that the real one lacks, so this one's may not be real.", "Its states at the Fermi level have no value with spin–orbit coupling, since the ground state and the further runs with it and without it don't all have the same net moment, which may or may not be the coupling's doing."]}, "run_times": {"relaxation_and_ground_state": ["The learned potential PET-MAD, first guess at the structure, which DFT may not use (8 atoms): 15 s on 4 vCPUs (AMD EPYC).", "r²SCAN single point, 7 runs (8 atoms): from 12 s (250 k-points, light settings) to 2.3 min (250 k-points, spin-polarised, light settings) on 4 vCPUs (Intel Xeon), summing to 6.1 min.", "r²SCAN single point, 2 runs (16 atoms, 5×5×5 k-mesh, spin-polarised, light settings): 18 to 19 s each on 16 vCPUs (Intel Xeon).", "r²SCAN relaxation (8 atoms, 250 k-points, spin-polarised, 4 steps): 6 s on 16 vCPUs (AMD EPYC).", "r²SCAN single point with band energies (8 atoms, 9×9×9 k-mesh, bands at 98 k-points, spin-polarised): 41 s on 16 vCPUs (Intel Xeon).", "r²SCAN single point with density of states (8 atoms, 108 k-points, 864-point k-mesh for the density of states, spin-polarised): 36 s on 4 vCPUs (Intel Xeon).", "r²SCAN+SOC single point with density of states (8 atoms, 108 k-points, 864-point k-mesh for the density of states): 1.8 min on 16 vCPUs (Intel Xeon).", "Together these used 79 vCPU-minutes."]}}